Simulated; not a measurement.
{"formula": "K6AlSb3", "space_group": "P2_1/m", "property": "electric field gradients and quadrupole couplings", "method": {"name": "r²SCAN+rVV10", "program": "dft", "known_error": "In our tests on 74 crystals, 83 quadrupole couplings of various elements lay typically 10% from the measured ones, and within 25% four times in five, though small ones can be far off."}, "notes": ["The gradients are for atoms at rest. Vzz is the tensor's principal value of largest size. A coupling is the size of eQVzz/h, for the isotope's tabulated quadrupole moment Q (Stone, IAEA, INDC(NDS)-0833, 2021). A site's number counts its element's sites in the structure's order.", "Spin–orbit coupling is left out, which can move the gradients at and beside Sb. In our tests it moved some heavy elements' by next to nothing, and Bi's in Bi₂Se₃ by over half.", "The remaining notes are on the crystal's structure and ground state.", "Without spin–orbit coupling, a narrow gap in r²SCAN+rVV10 of a compound of Sb, Te, Hg or Tl can be too wide as well as too narrow."], "caution": "Some of these results are doubtful; see the notes after them.", "structure": {"cell": {"a": 10.292, "b": 5.967, "c": 11.933, "beta": 100.57}, "sites": [["K", "2e", 0.0401, 0.25, 0.0773], ["K", "2e", 0.0531, 0.25, 0.4549], ["K", "2e", 0.3661, 0.25, 0.9804], ["K", "2e", 0.3815, 0.25, 0.3283], ["K", "2e", 0.4073, 0.25, 0.633], ["K", "2e", 0.7481, 0.25, 0.2147], ["Al", "2e", 0.8212, 0.25, 0.72], ["Sb", "2e", 0.0765, 0.25, 0.7755], ["Sb", "2e", 0.6696, 0.25, 0.8775], ["Sb", "2e", 0.7107, 0.25, 0.5055]], "relaxed_in": "r²SCAN+rVV10", "starting_structure": "a guess, made by putting other elements into another crystal's structure, and relaxing or resizing it with learned potentials"}, "values": {"sites": {"K1": {"Vzz_1e21_V_per_m2": 1.14, "asymmetry": 0.82, "isotope": "39K", "quadrupole_coupling_size_MHz": 1.67, "highest_NQR_line_MHz": 0.921}, "K2": {"Vzz_1e21_V_per_m2": -0.73, "asymmetry": 0.72, "isotope": "39K", "quadrupole_coupling_size_MHz": 1.07, "highest_NQR_line_MHz": 0.58}, "K3": {"Vzz_1e21_V_per_m2": 0.66, "asymmetry": 0.27, "isotope": "39K", "quadrupole_coupling_size_MHz": 0.956, "highest_NQR_line_MHz": 0.484}, "K4": {"Vzz_1e21_V_per_m2": 1.81, "asymmetry": 0.62, "isotope": "39K", "quadrupole_coupling_size_MHz": 2.64, "highest_NQR_line_MHz": 1.4}, "K5": {"Vzz_1e21_V_per_m2": -0.91, "asymmetry": 0.13, "isotope": "39K", "quadrupole_coupling_size_MHz": 1.33, "highest_NQR_line_MHz": 0.668}, "K6": {"Vzz_1e21_V_per_m2": 2.2, "asymmetry": 0.17, "isotope": "39K", "quadrupole_coupling_size_MHz": 3.21, "highest_NQR_line_MHz": 1.61}, "Al": {"Vzz_1e21_V_per_m2": 4.42, "asymmetry": 0.2, "isotope": "27Al", "quadrupole_coupling_size_MHz": 15.7, "highest_NQR_line_MHz": 4.66}, "Sb1": {"Vzz_1e21_V_per_m2": -14.4, "asymmetry": 0.46, "Vzz_axis": "along c", "isotope": "121Sb", "quadrupole_coupling_size_MHz": 189, "highest_NQR_line_MHz": 54.6}, "Sb2": {"Vzz_1e21_V_per_m2": -10.4, "asymmetry": 0.9, "Vzz_axis": "at 81° to its shortest bond (to Al)", "isotope": "121Sb", "quadrupole_coupling_size_MHz": 137, "highest_NQR_line_MHz": 36.9}, "Sb3": {"Vzz_1e21_V_per_m2": -15.8, "asymmetry": 0.62, "Vzz_axis": "at 88° to its shortest bond (to Al)", "isotope": "121Sb", "quadrupole_coupling_size_MHz": 207, "highest_NQR_line_MHz": 58.5}}}, "ground_state": {"method": "r²SCAN+rVV10", "program": "dft", "energy_above_hull_meV_per_atom": 0, "magnetic_order": "none"}, "notes_on_the_results": {"notes": ["By Löwdin's projections, Sb1's p orbital along the axis of Vzz holds 1.66 electrons, and the two across it 1.41 each on average; Sb2's p orbital along the axis of Vzz holds 1.63 electrons, and the two across it 1.42 each on average; Sb3's p orbital along the axis of Vzz holds 1.68 electrons, and the two across it 1.42 each on average. These counts move charge from anions to cations, so they compare only between sites with like neighbours, and to about 0.03 electron. In our tests such counts followed large changes of a gradient, but not always those of about 10%.", "Where the asymmetry is near 1, Vzz's sign and axis say little."]}, "run_times": {"this_property": ["r²SCAN+rVV10 single point with electric field gradients (20 atoms, 60 k-points): 21 s on 16 vCPUs (Intel Xeon).", "r²SCAN+rVV10 single point (20 atoms, 60 k-points): 31 s on 16 vCPUs (Intel Xeon).", "Together these used 14 vCPU-minutes."]}}